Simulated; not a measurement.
{"formula": "Cs2UI2Br4", "space_group": "I4/mmm", "property": "relaxed structure and formation energy", "method": {"name": "r²SCAN+U (U = 1 eV on uranium)", "program": "dft", "known_error": "On oxides and halides of Ce and uranium in our tests, it missed measured formation enthalpies by 0.04 eV per atom on average."}, "notes": ["A learned potential took the relaxation's first steps, and DFT finished it. No distortion of lower symmetry was looked for, except any that an order of spins or orbitals brings, so the crystal may be unstable against one.", "The values with spin–orbit coupling rest on a further run, with no atom moved and the spins started along c. All the others leave it out.", "The hull is built from a list of measured and predicted phases of these elements, in the same method. Most of those were relaxed by a learned potential and then loosely by DFT, which in a few left the potential's cell as it was.", "The energies of the metals with a U, and of O₂, F₂ and Cl₂, each have a shift that is fitted to measured formation enthalpies.", "Our list of phases has no other structure of this formula, so none was compared.", "The moments on uranium are the spins alone, without the orbital moment, which opposes the spin and is usually as large or larger. The real moments on uranium, and their order, may be quite different, or they may vanish.", "Uranium has no stable isotope, so this crystal is radioactive.", "The formation energy isn't corrected for spin–orbit coupling.", "In our tests on UO₂, CeO₂ and CeF₃, the gap in r²SCAN+U was about 1 to 3 eV too narrow (against the measured gaps in Chen and Kaltsoyannis, J. Phys. Chem. C 126, 11426, 2022; Lukens et al., Chemical Science, 2023; and Itoh et al., Journal of Luminescence, 2009).", "With spin–orbit coupling a gap in r²SCAN+U is usually too narrow, so it needn't be nearer the real one than the gap without.", "r²SCAN+U can choose the wrong magnetic order, or give one to a crystal that really has none."], "caution": "Some of these results are doubtful; see the notes after them.", "values": {"formation_energy_eV_per_atom": -1.766, "energy_above_hull_meV_per_atom": 1, "band_gap_eV": 1.7, "gap_is_direct": false, "least_direct_gap_eV": 1.72, "density_g_per_cm3": 4.64, "volume_Å3_per_atom": 42.88, "magnetic_order": "ferromagnetic", "kind_of_order_is_decided_in_this_method": false, "net_moment_μB_per_formula_unit": 2.0, "band_gap_with_spin_orbit_eV": 1.54, "dimensions_of_bonding": 3, "is_polar": false, "nearest_neighbours_Å": {"U–Br": 2.77, "U–I": 3.06, "Cs–I": 4.04}, "neighbours": {"Cs": "4 I at 4.04 Å and 8 Br at 4.11 Å [CsI₄Br₈ cuboctahedron]", "U": "4 Br at 2.77 Å and 2 I at 3.06 Å [UBr₄I₂ octahedron]", "I": "1 U at 3.06 Å and 4 Cs at 4.04 Å", "Br": "1 U at 2.77 Å and 4 Cs at 4.11 Å"}, "lowest_mixture_of_other_formulas": [{"formula": "Cs2UBr6", "space_group": "I4/mmm", "share_of_atoms": 0.667, "formation_energy_eV_per_atom": -1.912, "structure_is_from": "the Materials Project"}, {"formula": "Cs2UI6", "space_group": "Fm-3m", "share_of_atoms": 0.333, "formation_energy_eV_per_atom": -1.478, "structure_is_by_analogy": true}], "energy_above_that_mixture_meV_per_atom": 1}, "structure": {"cell": {"a": 8.087, "c": 11.801}, "sites": [["Cs", "4d", 0, 0.5, 0.25], ["U", "2a", 0, 0, 0], ["I", "4e", 0, 0, 0.259], ["Br", "8h", 0.2421, 0.2421, 0]], "relaxed_in": "r²SCAN+U (U = 1 eV on uranium)", "before_relaxation": {"source": "a calculated one from the Alexandria database", "space_group": "I4/mmm", "cell": {"a": 8.244, "c": 11.901}, "sites": [["Cs", "4d", 0, 0.5, 0.25], ["U", "2a", 0, 0, 0], ["I", "4e", 0, 0, 0.2558], ["Br", "8h", 0.2377, 0.2377, 0]]}}, "notes_on_the_results": {"notes": ["The formation energy is relative to bcc Cs, uranium's fitted energy, solid I₂ and solid Br₂.", "The relaxed crystal is itself among the listed phases, one from Alexandria.", "The magnetic order is undecided, since the lowest states are too close to rank with confidence. The spins lie 8.1 Å or more apart and hardly couple, so they would be paramagnetic at all but the lowest temperatures.", "Occupations of the f shells' natural orbitals, out of 1 for each spin, with U = 1 eV on uranium: U, majority 1.00 × 2, 0.15 × 2, 0.09, 0.06, 0.00 and minority 0.10 × 2, 0.09, 0.04, 0.02 × 2, 0.00. These 5f orbitals are found without spin–orbit coupling, which would mix them, so the real states are combinations of them.", "The electrons with a U may settle in several states, and this is the lowest that a search found in this cell.", "The band gap is indirect, from Γ to the zone-boundary point k = (0.5, 0.5, 0.5). Both edges of the gap belong to the majority spin. The least direct gap within one spin lies at Γ. Here k is in the reciprocal axes of the conventional cell."]}, "run_times": {"relaxation_and_ground_state": ["The learned potential PET-OMat, first guess at the structure, which DFT may not use (9 atoms): 10 s on 4 vCPUs (AMD EPYC).", "r²SCAN+U single point, 15 runs: from 15 s (9 atoms, 16 k-points, spin-polarised, light settings) to 3.9 min (9 atoms, 3×3×3 k-mesh, spin-polarised) on 4 vCPUs (Intel Xeon), summing to 15 min.", "r²SCAN+U search for the lowest filling of the orbitals, 2 runs (9 atoms, 2×2×2 k-mesh, spin-polarised, light settings): 14 s to 5.0 min each on 4 vCPUs (Intel Xeon).", "r²SCAN+U relaxation (9 atoms, 3×3×3 k-mesh, spin-polarised, 9 steps): 2.3 min on 4 vCPUs (Intel Xeon).", "r²SCAN+U relaxation, 3 runs (spin-polarised, 2 steps): from 36 s (9 atoms, 128 k-points) to 87 s (18 atoms, 64 k-points) on 16 vCPUs, summing to 2.9 min.", "r²SCAN+U single point with band energies, 2 runs (9 atoms, 128 k-points, spin-polarised): 33 s (bands at 37 k-points) and 39 s (bands at 25 k-points) on 16 vCPUs (Intel Xeon).", "r²SCAN+U single point with band energies (9 atoms, 16 k-points, bands at 12 k-points, spin-polarised): 45 s on 4 vCPUs (Intel Xeon).", "r²SCAN+U+SOC single point with band energies, 2 runs (9 atoms, 16 k-points): 92 s (bands at 12 k-points) and 3.7 min (with a search for the band edges over many further k-points) on 16 vCPUs (Intel Xeon).", "Together these used 4.0 vCPU-hours."]}}